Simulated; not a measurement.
{"formula": "La3Au2Sn4", "space_group": "C2/m", "property": "Mössbauer parameters", "of": {"nucleus": "197Au"}, "method": {"name": "r²SCAN", "program": "dft", "known_error": "Those of linear gold(I) were 11 to 38% too small, and those of square-planar gold(III) up to 1.9 mm/s off, most of all where the measured one is near zero."}, "notes": ["Spin–orbit coupling is left out, which can move the gradients at and beside Au and Sn. In our tests it moved some heavy elements' by next to nothing, and Bi's in Bi₂Se₃ by over half.", "The line was fitted to shifts from −1.47 to +2.45 mm/s, so one outside that range may be further off."], "structure": {"cell": {"a": 12.104, "b": 4.705, "c": 9.147, "beta": 102.99}, "sites": [["La", "2a", 0, 0, 0], ["La", "4i", 0.3406, 0, 0.3347], ["Au", "4i", 0.4194, 0, 0.7411], ["Sn", "4i", 0.0772, 0, 0.4014], ["Sn", "4i", 0.2708, 0, 0.9211]], "relaxed_in": "r²SCAN", "starting_structure": "a guess, made by putting other elements into a known structure and scaling its cell"}, "values": {"sites": {"Au": {"isomer_shift_mm_per_s": null, "quadrupole_splitting_mm_per_s": 2.44, "Vzz_1e21_V_per_m2": 22.5, "asymmetry": 0.36, "Vzz_axis": "at 71° to its shortest bond (to Sn)"}}}, "ground_state": {"method": "r²SCAN", "program": "dft", "energy_above_hull_meV_per_atom": 19, "magnetic_order": "none"}, "notes_on_the_results": {"notes": ["The parameters are for atoms at rest. Velocities are for the γ ray of 77.3 keV. The splitting has the sign of eQVzz, for the ground level's tabulated quadrupole moment Q of +547 mb (Stone, IAEA, INDC(NDS)-0833, 2021).", "At Au the isomer shift comes out as +3.92 mm/s.", "By Löwdin's projections in the DFT code, Au's d orbitals hold 9.61 electrons, and dxy + dx²−y² − (dxz + dyz)/2 − dz² is −0.07, with z along the axis of Vzz. These counts move charge from anions to cations, so they compare only between sites with like neighbours, and to about 0.03 electron. A positive imbalance makes Vzz more positive, but uneven p orbitals, which aren't counted, often outweigh it.", "The isomer shift is against a source in Pt, from the density at the nucleus by a straight line that is fitted to the measured shifts of 12 sites. It misses those by nearly a fifth of their range, so the shift isn't given as a value."]}, "run_times": {"this_property": ["r²SCAN single point with electric field gradients (9 atoms, 1,620 k-points): 74 s on 16 vCPUs (Intel Xeon).", "r²SCAN single point with electric field gradients on a coarser k-mesh as a check (9 atoms, 768 k-points): 3.2 min on 4 vCPUs (Intel Xeon).", "r²SCAN single point (9 atoms, 384 k-points): 22 s on 16 vCPUs (AMD EPYC).", "Together these used 39 vCPU-minutes."]}}